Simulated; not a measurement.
{"formula": "CdAlAsSe", "space_group": "R3m", "property": "relaxed structure and formation energy", "method": {"name": "r²SCAN+rVV10", "program": "dft", "known_error": "On compounds with a large volume per atom in our tests, it missed measured formation enthalpies by 0.06 eV per atom and volumes by 1.7% on average. Its competing phases and elements may have used one too. Put on one zero, their energies agreed within 0.13 meV per atom in nine of ten, but about one magnetic run in fifty ended in another state."}, "notes": ["A learned potential took the relaxation's first steps, and DFT finished it. No distortion of lower symmetry was looked for, except any that an order of spins or orbitals brings, so the crystal may be unstable against one.", "The hull is built from a list of measured and predicted phases of these elements, in the same method. Most of those were relaxed by a learned potential and then loosely by DFT, which in a few left the potential's cell as it was.", "The formation energy is relative to hcp Cd, fcc Al, grey As and trigonal Se.", "Our list of phases has no other structure of this formula, so none was compared.", "The gap in r²SCAN+rVV10 is typically 20 to 30% too narrow, by our tests."], "structure": {"cell": {"a": 4.104, "c": 20.663}, "sites": [["Cd", "3a", 0, 0, 0], ["Al", "3a", 0, 0, 0.4935], ["As", "3a", 0, 0, 0.1254], ["Se", "3a", 0, 0, 0.6105]], "relaxed_in": "r²SCAN+rVV10", "before_relaxation": {"source": "a calculated one, made by putting other elements into a structure from the Materials Project or the Crystallography Open Database and relaxing it with the learned potential PET-OMat", "space_group": "R3m", "cell": {"a": 4.17, "c": 20.921}, "sites": [["Cd", "3a", 0, 0, 0], ["Al", "3a", 0, 0, 0.4943], ["As", "3a", 0, 0, 0.1258], ["Se", "3a", 0, 0, 0.6112]]}}, "values": {"formation_energy_eV_per_atom": -0.656, "energy_above_hull_meV_per_atom": 11, "cohesive_energy_eV_per_atom": 3.37, "band_gap_eV": 1.62, "gap_is_direct": true, "least_direct_gap_eV": 1.62, "density_g_per_cm3": 4.85, "volume_Å3_per_atom": 25.11, "magnetic_order": "none", "dimensions_of_bonding": 3, "is_polar": true, "nearest_neighbours_Å": {"Al–Se": 2.42, "Al–As": 2.48, "Cd–As": 2.59}, "neighbours": {"Cd": "1 As at 2.59 Å and 3 Se at 2.64 Å [CdAsSe₃ tetrahedron, angles 102 to 116°]", "Al": "1 Se at 2.42 Å and 3 As at 2.48 Å [AlSeAs₃ tetrahedron]", "As": "3 Al at 2.48 Å and 1 Cd at 2.59 Å", "Se": "1 Al at 2.42 Å and 3 Cd at 2.64 Å"}, "lowest_mixture_of_other_formulas": [{"formula": "AlAs", "space_group": "F-43m", "share_of_atoms": 0.5, "formation_energy_eV_per_atom": -0.608, "structure_is_from": "the Materials Project"}, {"formula": "CdSe", "space_group": "P6_3mc", "share_of_atoms": 0.5, "formation_energy_eV_per_atom": -0.726, "structure_is_from": "the Materials Project"}], "energy_above_that_mixture_meV_per_atom": 11}, "notes_on_the_results": {"notes": ["Through its 1 As and 3 Se, Cd shares corners with 6 Cd (Cd–Se–Cd 102°) and 6 Al. Through its 3 As and 1 Se, Al shares corners with 6 Cd and 6 Al (Al–As–Al 112°).", "No moments survive from a start with parallel spins.", "The band gap is direct, at Γ."]}, "run_times": {"relaxation_and_ground_state": ["r²SCAN+rVV10 single point, 2 runs (4 atoms): 8 s (108 k-points, spin-polarised) and 9 s (400 k-points) on 4 vCPUs (Intel Xeon 6975P-C).", "r²SCAN+rVV10 relaxation (4 atoms, 108 k-points, 6 steps): 11 s on 4 vCPUs (Intel Xeon Platinum 8375C).", "r²SCAN+rVV10 single point with band energies, 2 runs (4 atoms, 108 k-points): 3 s (bands at 3 k-points) and 5 s (bands at 68 k-points) on 4 vCPUs (AMD EPYC 9R45).", "Together these used 2.4 vCPU-minutes."]}}